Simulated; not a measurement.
{"material": "amorphous Ag₅Se₉₅", "family": "selector and phase-change alloys", "design": {"base": "Se", "second": "Ag", "second_percent": 5, "third": null, "third_percent": 0, "fourth": null, "fourth_percent": 0}, "nominal_atomic_percent": {"Ag": 5.0, "Se": 95.0}, "method": "One cell of this glass, which learned potentials quenched from the melt and DFT then relaxed. One cell's values scatter about the glass's. The melts were cooled under a load, which was chosen to bring six trial glasses near their measured densities. So fast a quench leaves more disorder than a real glass has, and the composition may really crystallise or unmix. VASP then calculated the cells in r²SCAN+rVV10 at one k-point, without spin. A learned potential proposes how the ions follow a strain or a field, and directions in which it slides are pinned. That can leave one cell's modulus a fifth too high. The moduli are Voigt's averages, an upper bound. Neighbours are counted within 0.4 Å of the sum of their covalent radii but not across four-membered rings, and their means are over the atoms. The mean bond length averages each kind of bond's median. The formation energy is from the elements' crystals and molecules, with no correction. The electrons' responses are plain r²SCAN's. The spectrum is of independent electrons on a finer mesh, with the empty bands raised by HSE06's shift. Tauc's line is fitted where α is 100,000 to 400,000 per cm. The index is at 1550 nm, from that spectrum alone. The index leaves out the defects' absorption, below the Tauc gap or under 0.25 eV in r²SCAN. A nearly gapless cell's index can be a fifth from the others'.", "check_against_measurements": {"summary": "Against measurements on chalcogenide films and glasses, this method's mean error, and its root-mean-square error in a change, were: density 3% low and 4% (32 cases, and 1 with no value); Young's modulus 14% low and 20% (32 cases); index 7% high and 11% (18 cases); dielectric constant κ 4% high and 24% (8 cases, and 2 with no value); Tauc gap 22% low and 29% (27 cases). Over amorphous materials of all sorts, they were 1% high and 2% for 50 bond lengths, and 1% high and 13% for 53 coordination numbers. Between like materials the Tauc gap did no better than predicting no change. There were too few cases to judge dielectric constant κ. No formation energy or thermal conductivity was compared.", "properties": {"density": {"bar": "met", "least_change_taken_as_resolved": "10%"}, "Young's modulus": {"bar": "missed, with an error in a change of 20%, against a bar of 13% and 44% for predicting no change", "least_change_taken_as_resolved": "22%"}, "refractive index": {"bar": "missed, with an error in a change of 11%, against a bar of 3.5% and 22% for predicting no change", "least_change_taken_as_resolved": "13%"}, "mean bond length": {"bar": "missed, with an error in a change of 2.7% among films, against a bar of 2% and 22% for predicting no change", "least_change_taken_as_resolved": "4%"}, "mean coordination number": {"bar": "missed, with an error in a change of 13% (15% among films), against a bar of 10% and 69% for predicting no change", "least_change_taken_as_resolved": "17%"}}, "failed": {"Tauc gap, between like materials": "an error in a change of 29%, against a bar of 9% and 24% for predicting no change"}}, "atoms_in_the_cell": {"Ag": 6, "Se": 95}, "density_g_per_cm3": 4.585, "youngs_modulus_gpa": 15.372, "mean_coordination": 2.277, "mean_bond_length_angstrom": 2.421, "formation_energy_ev_per_atom": 0.085, "bulk_modulus_gpa": 13.107, "shear_modulus_gpa": 5.892, "failures": [], "structure_from_the_learned_potential": {"cubic_cell_side_angstrom": 14.083, "positions_angstrom": {"Ag": [[13.151, 8.834, 5.758], [8.055, 7.84, 11.351], [0.254, 13.578, 8.357], [0.418, 0.734, 4.476], [11.923, 5.764, 10.636], [10.316, 11.225, 3.854]], "Se": [[11.122, 2.97, 10.646], [5.796, 11.718, 6.252], [3.862, 9.809, 4.031], [1.445, 5.081, 9.904], [10.314, 12.93, 7.726], [3.155, 11.957, 10.576], [7.96, 0.446, 7.232], [12.745, 4.877, 4.325], [0.14, 13.071, 2.033], [6.415, 3.475, 4.469], [3.351, 8.113, 0.82], [9.246, 11.149, 6.587], [7.219, 1.244, 0.811], [3.935, 1.317, 2.051], [10.723, 5.269, 1.602], [13.665, 11.324, 6.747], [6.254, 5.956, 0.282], [0.817, 11.265, 11.23], [9.674, 11.038, 11.157], [10.865, 9.056, 11.697], [2.429, 10.136, 7.852], [11.402, 0.571, 4.342], [3.355, 13.81, 11.84], [6.132, 5.927, 11.988], [9.759, 5.982, 13.639], [13.283, 10.047, 1.903], [2.557, 13.148, 5.273], [9.571, 8.637, 3.071], [4.012, 1.811, 7.013], [5.362, 7.219, 5.734], [4.359, 9.058, 10.909], [5.154, 11.273, 1.023], [12.129, 1.89, 7.656], [12.062, 13.708, 11.46], [5.215, 3.964, 0.846], [8.451, 3.025, 3.435], [6.241, 13.212, 8.045], [7.499, 9.442, 3.834], [13.975, 8.48, 13.211], [12.183, 12.092, 13.185], [3.157, 10.343, 0.172], [0.529, 8.98, 10.965], [6.718, 11.111, 13.382], [12.945, 5.061, 13.002], [13.739, 6.843, 3.644], [7.657, 8.956, 13.823], [12.181, 8.413, 9.851], [5.881, 0.188, 13.23], [3.4, 5.155, 8.592], [0.133, 0.301, 10.936], [3.577, 1.461, 9.251], [8.991, 5.365, 3.146], [6.982, 3.948, 6.715], [10.716, 2.316, 5.802], [13.988, 2.691, 12.106], [8.665, 3.957, 13.238], [2.528, 8.174, 3.051], [9.388, 6.331, 9.695], [10.876, 5.799, 6.555], [7.91, 4.533, 9.583], [12.312, 7.919, 1.909], [11.671, 2.031, 2.483], [10.408, 2.45, 12.878], [12.906, 5.475, 7.925], [6.824, 0.988, 11.208], [7.251, 6.329, 6.705], [10.643, 7.997, 5.998], [2.957, 4.588, 1.218], [4.525, 9.247, 8.542], [8.473, 12.381, 2.399], [2.824, 4.567, 3.528], [5.685, 13.302, 4.552], [7.848, 10.199, 9.918], [2.95, 3.964, 6.665], [12.792, 10.879, 4.113], [4.009, 6.804, 11.433], [6.036, 7.624, 3.501], [0.261, 1.719, 6.949], [8.021, 13.664, 4.397], [9.267, 2.585, 9.295], [1.906, 11.25, 4.156], [12.225, 13.689, 0.876], [9.204, 0.006, 0.909], [12.328, 11.745, 8.603], [13.701, 3.1, 2.872], [0.766, 6.361, 13.524], [9.729, 9.424, 0.729], [2.203, 1.509, 0.446], [2.886, 2.133, 3.94], [0.03, 7.456, 7.744], [9.148, 9.249, 8.024], [5.323, 2.596, 10.439], [1.676, 13.331, 0.226], [2.735, 12.5, 8.01], [1.988, 3.549, 11.691]]}}, "structure_relaxed_by_dft": {"cubic_cell_side_angstrom": 14.345, "positions_angstrom": {"Ag": [[12.751, 9.35, 5.98], [8.093, 7.917, 11.746], [0.873, 0.048, 8.783], [0.23, 0.474, 5.404], [12.145, 5.815, 10.724], [11.059, 12.334, 2.83]], "Se": [[11.52, 3.121, 10.472], [5.775, 11.81, 6.097], [3.859, 10.077, 4.092], [1.404, 5.041, 10.014], [9.706, 12.945, 8.252], [3.198, 12.211, 10.978], [7.876, 0.008, 7.638], [13.235, 4.929, 4.437], [0.062, 13.262, 1.901], [6.55, 3.715, 4.217], [3.581, 8.403, 0.776], [9.537, 11.16, 6.792], [7.27, 1.53, 0.888], [3.931, 1.397, 2.063], [10.984, 5.304, 1.57], [13.814, 11.379, 7.423], [6.314, 6.074, 0.163], [0.907, 11.58, 11.626], [9.744, 11.137, 11.37], [11.066, 9.286, 11.88], [2.191, 10.387, 8.136], [11.975, 0.49, 4.259], [3.605, 14.064, 12.231], [6.179, 6.033, 12.132], [9.983, 6.018, 13.877], [13.703, 10.079, 2.108], [2.336, 13.235, 5.426], [9.913, 8.897, 3.067], [4.068, 1.606, 7.272], [5.65, 7.696, 5.747], [4.551, 9.238, 10.944], [5.438, 11.525, 1.106], [12.133, 0.726, 7.711], [12.319, 13.967, 11.527], [5.198, 4.142, 0.791], [8.778, 3.22, 3.685], [5.933, 13.166, 8.075], [7.943, 9.872, 3.879], [14.273, 8.6, 13.581], [12.294, 12.319, 13.24], [3.425, 10.639, 0.233], [1.037, 9.246, 11.55], [6.99, 11.273, 13.713], [13.251, 5.252, 13.072], [14.154, 6.897, 3.701], [7.913, 9.124, 14.18], [12.652, 8.795, 9.881], [6.078, 0.417, 13.465], [3.196, 5.006, 8.551], [0.208, 0.266, 11.336], [3.76, 1.241, 9.58], [9.406, 5.499, 3.271], [6.46, 4.101, 6.517], [10.847, 1.69, 6.045], [14.206, 2.821, 12.38], [8.948, 4.053, 13.148], [2.785, 8.305, 3.051], [9.682, 6.652, 10.087], [10.979, 5.883, 6.656], [8.331, 4.826, 9.544], [12.698, 7.969, 2.026], [12.132, 2.13, 2.546], [10.623, 2.516, 12.616], [13.057, 5.84, 8.088], [6.982, 1.267, 11.426], [7.22, 6.347, 6.826], [10.563, 8.022, 6.012], [3.033, 4.829, 1.576], [4.408, 9.4, 8.597], [8.627, 12.821, 2.245], [3.188, 4.57, 3.857], [5.849, 13.517, 4.522], [7.934, 10.211, 10.136], [2.536, 3.409, 6.939], [12.893, 11.141, 4.097], [4.091, 7.016, 11.547], [6.382, 8.133, 3.546], [14.14, 2.016, 7.485], [8.178, 13.843, 4.368], [9.769, 3.023, 8.94], [1.706, 11.237, 4.45], [12.394, 13.808, 0.748], [9.28, 0.374, 0.947], [12.626, 11.137, 9.344], [14.136, 3.211, 2.982], [0.876, 6.46, 13.614], [10.04, 9.616, 0.724], [2.1, 1.618, 0.547], [3.03, 2.117, 4.051], [14.038, 7.9, 7.746], [9.122, 9.236, 8.259], [5.359, 2.704, 10.588], [1.631, 13.703, 0.213], [2.72, 12.69, 8.071], [1.977, 3.568, 11.852]]}}, "run_times": ["melt and quench on the learned potential PET-MAD-S 1.6, 6 runs (97 to 101 atoms): 6,574 to 6,935 s each on 4 vCPUs (AMD EPYC).", "r²SCAN+rVV10 relaxation in VASP, 6 runs (97 to 101 atoms): 639 to 2,932 s each on 16 vCPUs (AMD EPYC, Intel Xeon).", "a step, with no result, 4 runs: 59 to 132 s each on 16 vCPUs (Intel Xeon).", "r²SCAN+rVV10 elastic constants in VASP, 6 runs (97 to 101 atoms): 693 to 1,993 s each on 16 vCPUs (AMD EPYC, Intel Xeon).", "HSE06 levels in VASP, 4 runs (97 to 101 atoms): 177 to 238 s each on 16 vCPUs (Intel Xeon).", "r²SCAN optical spectrum in VASP, 4 runs (97 to 101 atoms): 424 to 930 s each on 16 vCPUs (AMD EPYC, Intel Xeon)."]}